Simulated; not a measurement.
{"property": "migration barrier, by several methods", "host": "TiO2", "host_structure": "rutile", "defect": "interstitial Ca", "charge": 2, "unpaired_electrons": 0, "definition": "The highest point of the lowest path that was found on which the guest can travel without end in at least one direction, counted from the defect's lowest form (a form is a relaxed local minimum), at a fixed charge and spin. As for diffusion in equilibrium, the path needn't pass through that form, though a guest that starts there has to get out of it first. The guest may take a host atom's site while that atom stays beside it (within 3.3 Å for the lowest form, unless the path has a lower one, and about 4.5 Å on the way, or 0.3 Å more in the larger cell). It leaves out the energy to form the defect, and any trapping at others. That path is r²SCAN's, for travel along [0 0 1]. Only this charge was tried. It needn't be the stable one at a given Fermi level.", "in_every_method": "The structures are r²SCAN's, in fixed supercells on the host's r²SCAN lattice, and the other methods' values are at those. A method shares the doubts of those that it builds on. There is no zero-point, thermal or spin–orbit term, and the two functionals have no added dispersion term. The values are for supercells with no spin polarisation, and a state with opposite moments on two parts of the defect can be lower. A charged cell has a uniform background, and no correction, which would nearly cancel in a barrier.", "check_against_measurements": "The only measured barriers of interstitials in oxides were of H, Li and He in TiO₂, SnO₂ and In₂O₃. The methods agreed far better with each other than with those. The search can miss a lower form or path, which no later method would mend, and a measured barrier can include trapping or be along a harder direction.", "methods": [{"method": "r²SCAN", "program": "dft", "how": "Plane-wave PAW DFT, on the host's r²SCAN lattice, with the supercell fixed and all atoms free. Forms were relaxed from many starts and joined by climbing-image elastic bands, in r²SCAN at 420 eV, in 72 sites with one mean-value k-point. The search then went on from its low forms and hops in 270 sites with one mean-value k-point. In all it took 93 relaxations and 76 bands in r²SCAN. r²SCAN's barrier is from single points on the deciding structures, at 520 eV with 2×2×2 k-points. Those runs were made earlier, and aren't among the times below.", "known_error": "It missed 5 measured barriers in oxides by 0.42 eV on average (at worst 1.16 too low).", "doubts": ["Some of these results are doubtful; see the notes after them."], "barrier_eV": 1.29, "notes_on_the_results": {"doubts": ["The test that the top is a first-order saddle didn't settle."]}}, {"method": "HSE06", "program": "dft", "how": "r²SCAN's value, plus the change from r²SCAN to HSE06 in self-consistent single points, in 72 sites at 520 eV with one mean-value k-point.", "known_error": "It missed 5 measured barriers in oxides by 0.44 eV on average (at worst 1.17 too low).", "doubts": ["Some of these results are doubtful; see the notes after them."], "barrier_eV": 1.3, "notes_on_the_results": {"doubts": ["In earlier runs, with structures that HSE06 relaxed itself, its barrier was 1.40 eV, so r²SCAN's may not suit this or the later methods."]}}, {"method": "RPA+ on r²SCAN's orbitals", "program": "dft", "how": "r²SCAN's value, plus the change from r²SCAN to exact exchange with random-phase correlation and a local short-range correction, evaluated once on r²SCAN's orbitals. That is for the whole cell of 72 sites at 500 eV, without the cores' correlation, at the one k-point (½, ½, 0).", "known_error": "It missed 5 measured barriers in oxides by 0.47 eV on average (at worst 1.16 too low). Another k-point moved its change by up to 0.24 eV in a test with a small gap, and by 0.03 or less in four others.", "barrier_eV": 1.33, "each_run_with_its_scf": ["13.5 minutes on 32 vCPUs, with 17 GiB", "12.2 minutes on 32 vCPUs, with 17 GiB"]}, {"method": "RPA+ on HSE06's orbitals", "program": "dft", "how": "HSE06's value, plus the change from HSE06 to exact exchange with random-phase correlation and a local short-range correction, evaluated once on HSE06's orbitals. That is for the whole cell of 72 sites at 500 eV, without the cores' correlation, at the one k-point (½, ½, 0).", "known_error": "It missed 5 measured barriers in oxides by 0.47 eV on average (at worst 1.16 too low). Other k-points moved its change by up to 0.05 eV in five hops in Si and Ge.", "barrier_eV": 1.37, "each_run_with_its_scf": ["14.0 minutes on 32 vCPUs, with 22 GiB", "14.1 minutes on 32 vCPUs, with 22 GiB"]}, {"method": "CCSD(T) embedded in RPA+", "program": "dft", "how": "The value in RPA+ on HSE06's orbitals, plus the change when coupled cluster with singles, doubles and perturbative triples replaces it for a region around the defect, in the same cell and at the same k-point. It keeps about 8 to 11 virtual natural orbitals for each occupied one, with an MP2 correction for more. The rest of the crystal stays in RPA+.", "known_error": "It missed 5 measured barriers in oxides by 0.46 eV on average (at worst 1.13 too low). A larger region or more virtual orbitals moved it by up to 0.03 eV in five simple closed-shell hops.", "why_null": "It wasn't run, since a region of whole shells, with all the nearest neighbours of the atoms that change, would have over about 48 occupied orbitals, the limit that was set for these machines' memory.", "barrier_eV": null}], "structures": {"about": "r²SCAN's places in the smaller cell, in Å, of the atoms near the change, at the minimum and then at the saddle, where like atoms are paired by nearness. The saddle needn't lie beside the minimum, so the arrows needn't show a single hop, and an atom's periodic image may be nearer to the guest than the place that is shown.", "unit_cell_ang": [[4.597, 0.0, 0.0], [0.0, 4.597, 0.0], [0.0, 0.0, 2.953]], "supercell_ang": [[9.194, 0.0, 0.0], [0.0, 9.194, 0.0], [4.597, 4.597, 8.86]], "atoms": ["Ca 0.00 0.00 0.00 → -1.68 0.35 0.00", "Ti 2.76 0.41 0.00 → 1.08 0.39 0.00", "Ti -3.64 0.42 0.00 → -4.44 0.31 0.00", "O 1.98 -1.25 0.00 → 2.20 -1.01 0.00", "O -5.27 1.88 0.00 → -5.56 1.71 0.00", "O -3.02 1.23 -1.53 → -3.17 1.23 -1.38", "O -3.02 1.23 1.53 → -3.17 1.23 1.38", "O 1.71 1.11 -1.40 → 1.57 1.25 -1.56", "O -5.00 -0.42 -1.32 → -4.93 -0.56 -1.56", "O -5.00 -0.42 1.33 → -4.93 -0.56 1.57", "O 1.71 1.11 1.40 → 1.57 1.25 1.57", "O -2.39 -0.96 0.00 → -2.79 -1.40 0.00", "O -0.82 1.95 0.00 → -0.57 2.10 0.00", "O -0.39 -0.70 1.93 → -0.19 -0.53 1.38", "O -0.40 -0.70 -1.93 → -0.19 -0.53 -1.38", "O -0.69 -2.73 0.00 → -0.76 -2.87 0.00", "Ti 2.93 2.86 -1.54 → 2.89 2.73 -1.56", "Ti 2.93 2.86 1.54 → 2.89 2.73 1.56", "Ti -4.10 0.38 2.93 → -3.83 0.37 2.87", "Ti 0.69 0.31 -2.94 → 0.47 0.33 -2.87", "Ti 0.70 0.31 2.94 → 0.47 0.32 2.87", "Ti -4.09 0.38 -2.93 → -3.83 0.37 -2.87", "Ti -1.70 -2.05 -1.55 → -1.78 -2.22 -1.48", "Ti -1.60 2.70 1.49 → -1.58 2.91 1.48", "Ti -1.60 2.71 -1.49 → -1.58 2.91 -1.48", "Ti -1.71 -2.04 1.56 → -1.78 -2.22 1.48", "Ti 2.97 -2.15 -1.53 → 2.94 -2.03 -1.56", "Ti 2.97 -2.15 1.53 → 2.94 -2.03 1.56", "O 1.98 3.55 0.00 → 1.97 3.56 0.00", "O -2.66 3.55 0.00 → -2.60 3.57 0.00", "O -5.33 -2.86 0.00 → -5.33 -2.87 0.00"]}, "run_times": ["r²SCAN single point, in the DFT code, 2 runs (73 atoms): 8 s each on 16 vCPUs (AMD EPYC).", "HSE06 single point, in the DFT code, 2 runs (73 atoms): 32 to 48 s each on 16 vCPUs (AMD EPYC).", "RPA+ single point on r²SCAN's orbitals, in the DFT code, 2 runs (73 atoms): 736 to 809 s each on 32 vCPUs (AMD EPYC).", "RPA+ single point on HSE06's orbitals, in the DFT code, 2 runs (73 atoms): 843 to 849 s each on 32 vCPUs (AMD EPYC)."]}